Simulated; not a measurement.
{"formula": "FePt3O8", "space_group": "P6_3mc", "property": "relaxed structure and formation energy", "method": {"name": "r²SCAN", "program": "our DFT code", "known_error": "On oxides and halides in our tests, it missed measured formation enthalpies by 0.07 eV per atom and volumes by 1% on average. Its competing phases and elements may have used any of our builds. Put on one zero, their energies agreed within 0.13 meV per atom in nine of ten, but about one magnetic run in fifty ended in another state."}, "notes": ["A learned potential took the relaxation's first steps, and DFT finished it. No distortion of lower symmetry was looked for, except any that an order of spins or orbitals brings, so the crystal may be unstable against one.", "The values with spin–orbit coupling rest on a further run, with no atom moved and the spins started along c. All the others leave it out. In our tests on six compounds, our DFT code and VASP differed by 0.01 eV per atom on average in the coupling's effect on the formation energy.", "The hull is built from a list of measured and predicted phases of these elements, in the same method. Most of those were relaxed by a learned potential and then loosely by DFT, which in a few left the potential's cell as it was.", "In our tests the cohesive energies of 22 transition metals missed by 0.4 eV per atom on average, and a compound carries its elements' errors in proportion.", "A label such as O1 counts that element's sites, in the structure's order.", "The formation energy is relative to ferromagnetic bcc Fe, fcc Pt and O₂ molecules.", "Our list of phases has no other structure of this formula, so none was compared.", "Without a U, r²SCAN can turn an insulating oxide or halide with moments into a metal.", "r²SCAN can give a metal moments that are too large, or that the real one lacks, and can choose the wrong order."], "caution": "Some of these results are doubtful; see the notes after them.", "structure": {"cell": {"a": 6.112, "c": 8.683}, "sites": [["Fe", "2b", "1/3", "2/3", 0], ["Pt", "6c", 0.1678, 0.8322, 0.2964], ["O", "2a", 0, 0, 0.1852], ["O", "2b", "1/3", "2/3", 0.4096], ["O", "6c", 0.1625, 0.8375, 0.9113], ["O", "6c", 0.4769, 0.5231, 0.1676]], "relaxed_in": "r²SCAN", "before_relaxation": {"source": "a calculated one from the Alexandria database", "space_group": "P6_3mc", "cell": {"a": 6.199, "c": 8.909}, "sites": [["Fe", "2b", "1/3", "2/3", 0], ["Pt", "6c", 0.1675, 0.8325, 0.2901], ["O", "2a", 0, 0, 0.1802], ["O", "2b", "1/3", "2/3", 0.4016], ["O", "6c", 0.1616, 0.8384, 0.9028], ["O", "6c", 0.477, 0.523, 0.1624]]}}, "values": {"formation_energy_eV_per_atom": -0.73, "energy_above_hull_meV_per_atom": 94, "cohesive_energy_eV_per_atom": 4.43, "band_gap_eV": 0.0, "states_at_fermi_level_per_eV_per_atom": 0.18, "unenhanced_sommerfeld_coefficient_mJ_per_K2_per_mol_of_atoms": 0.43, "density_g_per_cm3": 9.09, "volume_Å3_per_atom": 11.7, "magnetic_order": "ferromagnetic", "kind_of_order_is_decided_in_this_method": true, "net_moment_μB_per_formula_unit": 4.0, "formation_energy_with_spin_orbit_eV_per_atom": -0.753, "band_gap_with_spin_orbit_eV": 0.0, "states_at_fermi_level_with_spin_orbit_per_eV_per_atom": 0.2, "dimensions_of_bonding": 3, "is_polar": true, "nearest_neighbours_Å": {"Fe–O": 1.97, "Pt–O": 1.99}, "neighbours": {"Fe": "6 O (3 at 1.97 and 3 at 2.10 Å) [FeO₆ octahedron, angles 77 to 106°]", "Pt": "6 O (2 at 1.99, 3 at 2.01 and 1 at 2.02 Å) [PtO₆ octahedron, angles 81 to 100°]", "O1": "3 Pt at 2.02 Å", "O2": "3 Pt at 2.01 Å", "O3": "1 Fe at 1.97 Å and 2 Pt at 2.01 Å", "O4": "2 Pt at 1.99 Å and 1 Fe at 2.10 Å"}, "shortest_distances_of_other_pairs_Å": {"Pt–Pt": 3.04, "Fe–Pt": 3.11}, "lowest_mixture_of_other_formulas": [{"formula": "PtO2", "space_group": "Pnnm", "share_of_atoms": 0.75, "formation_energy_eV_per_atom": -0.625, "structure_is_from": "the Materials Project"}, {"formula": "FeO2", "space_group": "P4_2/mnm", "share_of_atoms": 0.25, "formation_energy_eV_per_atom": -1.422, "structure_is_from": "our own calculations"}], "energy_above_that_mixture_meV_per_atom": 94}, "notes_on_the_results": {"notes": ["The states at the Fermi level are averaged over about 0.1 eV. Its bands overlap so little that this average may be what gives it most of them, so they and the Sommerfeld coefficient are only rough.", "Through its 6 O, Fe shares edges with 3 Pt, and corners with 6 Pt. Through its 6 O, Pt shares edges with 1 Fe and 4 Pt, and corners with 2 Fe.", "The relaxed crystal is itself among the listed phases, one from Alexandria.", "The Fe ions lie on a symmetry axis and, by a rough count from the net moment, may have their d level partly filled. Uniform strains that split it led to no clearly lower state, but no run started from a Jahn–Teller distortion that alternates from ion to ion. So r²SCAN could have missed a gap that needs such a distortion, or an order of the orbitals or charges.", "It has no gap, as the valence and conduction bands overlap, by at least 0.09 eV.", "With spin–orbit coupling it has no gap, as the valence and conduction bands, of both spins together, overlap by at least 0.07 eV. Without it there is none, as they overlap by at least 0.09 eV. The two overlaps come from different k-points, so a change in them needn't all be the coupling's."]}, "run_times": {"relaxation_and_ground_state": ["The learned potential PET-OMat, first guess at the structure, which DFT may not use (24 atoms): 10 s on 4 vCPUs (AMD EPYC).", "Our DFT code, r²SCAN single point, 3 runs (24 atoms): from 24 s (144 k-points, light settings) to 35 s (100 k-points, spin-polarised, light settings) on 4 vCPUs (AMD EPYC), summing to 87 s.", "Our DFT code, r²SCAN single point, 16 runs (spin-polarised): from 11 s (24 atoms, 144 k-points, light settings) to 80 s (48 atoms, 192 k-points) on 16 vCPUs (AMD EPYC), summing to 9.0 min.", "Our DFT code, r²SCAN relaxation, 3 runs: from 33 s (24 atoms, 180 k-points, 6 steps) to 1.9 min (48 atoms, 108 k-points, spin-polarised, 5 steps) on 16 vCPUs (AMD EPYC), summing to 3.2 min.", "Our DFT code, r²SCAN single point with band energies, 5 runs (24 atoms, 384 k-points, spin-polarised): from 31 s (bands at 3 k-points) to 2.1 min (bands at 253 k-points) on 16 vCPUs (AMD EPYC), summing to 5.3 min.", "Our DFT code, r²SCAN single point with density of states (24 atoms, 100 k-points, 800-point k-mesh for the density of states, spin-polarised): 34 s on 16 vCPUs (AMD EPYC).", "Our DFT code, r²SCAN+SOC single point with density of states (24 atoms, 100 k-points, 800-point k-mesh for the density of states): 4.3 min on 16 vCPUs (AMD EPYC).", "Our DFT code, r²SCAN+SOC single point with band energies (24 atoms, 100 k-points, bands at 15 k-points): 2.2 min on 16 vCPUs (AMD EPYC).", "Together these used 6.7 vCPU-hours."]}}